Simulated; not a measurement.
{"formula": "MgMoN2", "space_group": "P6_3/mmc", "property": "core-level shift in X-ray photoemission", "of": {"line": "Mo 3d", "reference": "molybdenum, in space group 229"}, "method": {"name": "r²SCAN without spin–orbit coupling, with a core electron taken out of one atom in a supercell of 72 atoms, and the valence electrons relaxed (ΔSCF). Our own script subtracts the reference crystal's result", "program": "VASP 6.6.1, with our DFT code and pydefect 0.10.1 for a charged supercell's images", "known_error": "In our tests on 31 lines of mostly covalent crystals with a gap and no oxygen or halogen, it missed the measured shifts by 0.3 eV on average, usually too high, and by about 0.9 in diamond, AlN and ZnS, while in ionic oxides most shifts were about 1 eV too high."}, "notes": ["The hole leaves the supercell charged. The screening part includes a correction of +0.18 eV for its periodic images, with the electrons' permittivity of 6.3 to 13.6 that our DFT code gives in r²SCAN.", "Counted from the valence band's top, as the known error's measurements of such crystals are too, a shift tells as much of that top as of the atom's charge. Counted from the Fermi level, as most spectra are, the line would lie higher by up to that top's real distance from the conduction band. The top is r²SCAN's, whose error differs between kinds of state, so a small shift between two crystals with unlike tops may be the functional's.", "A positive shift is a higher binding energy than the reference's. The initial-state part is from the level's depth in the ground state, and the screening part is positive where the hole is screened less well than in the reference. Satellites, vibrations and surfaces are left out.", "The level's depth is from the crystal's own cell, and the screening part from two runs of the supercell with the same settings, with the hole and without. There the hole's atom is a species of its own, and the others may have softer PAW files.", "The reference was calculated at its measured structure."], "structure": {"cell": {"a": 2.909, "c": 10.527}, "sites": [["Mg", "2a", 0, 0, 0], ["Mo", "2c", "1/3", "2/3", 0.25], ["N", "4f", "1/3", "2/3", 0.6275]], "relaxed_in": "r²SCAN", "starting_structure": "a measured one from the Crystallography Open Database"}, "values": {"binding_energy_from_the_valence_band_top_eV": 229.71, "binding_energy_shift_eV": 1.81, "initial_state_part_eV": 1.37, "screening_part_eV": 0.45, "counted_from": "the valence band's top", "reference_counted_from": "the Fermi level"}, "ground_state": {"method": "r²SCAN", "program": "our DFT code", "energy_above_hull_meV_per_atom": 0, "magnetic_order": "none"}, "notes_on_the_results": {"notes": ["The remaining notes are on the crystal's structure and ground state.", "At its size, the gap in r²SCAN is typically 20 to 40% too narrow, by our tests, and can be under half the real one."]}, "run_times": {"this_property": ["Our DFT code, r²SCAN DFPT permittivity and Born charges with their ground state (8 atoms, 576 k-points, 576-point k-mesh for the field's response in a reduced basis): 43 s on 16 vCPUs (AMD EPYC).", "pydefect, image-charge correction: 2 s on 4 vCPUs (AMD EPYC).", "Its runs, timed or not, include those on its reference."]}}